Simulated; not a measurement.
{"formula": "YAlO3", "space_group": "P6_3/mmc", "property": "an insulator's gap by GW with its levels iterated, and r²SCAN's screening held", "method": {"name": "evGW₀, starting from the crystal as relaxed in r²SCAN", "program": "VASP 6.6.1; our DFT code", "as_run": ["evGW₀, by VASP on top of our DFT code's G₀W₀, on the structure that r²SCAN relaxed in our DFT code, without spin–orbit coupling or phonons. The levels in G are iterated, while the orbitals and the screening stay r²SCAN's."], "by_quantity": ["band gap, least direct gap: evGW₀"], "in_general": "The quasiparticle levels are put back into the Green's function until they reproduce themselves, while the orbitals and the screening stay r²SCAN's. That suits s and p semiconductors, and fails where r²SCAN's bands are poor. Spin–orbit coupling and phonons are left out. On nine simple solids it missed measured gaps, with phonons' effect removed, by 0.1 eV on average and 0.4 at worst. Our DFT code calculates the first step and VASP the further cycles. Our own scripts extrapolate the first step in plane waves and k-points, add the cycles' change, and interpolate onto denser bands.", "caveats": ["This hexagonal YAlO₃ follows an early report. A later study finds that compound to hold carbonate."]}, "notes": ["evGW₀, by VASP on top of our DFT code's G₀W₀, on the structure that r²SCAN relaxed in our DFT code, without spin–orbit coupling or phonons. The levels in G are iterated, while the orbitals and the screening stay r²SCAN's."], "values": {"band_gap_by_evGW₀_in_eV": 6.44, "least_direct_gap_by_evGW₀_in_eV": 6.84}, "structure": {"cell": {"a": 3.456, "c": 11.365}, "sites": [["Y", "2a", 0, 0, 0], ["Al", "2c", "1/3", "2/3", 0.25], ["O", "2b", 0, 0, 0.25], ["O", "4f", "1/3", "2/3", 0.0916]], "relaxed_in": "r²SCAN", "starting_structure": "a calculated one from the Materials Project"}, "notes_on_the_results": {"notes": ["Band gap by evGW₀: 6.44 eV, indirect, from K to Γ. The least direct gap is 6.84 eV, at Γ.", "Between the two edge states r²SCAN gives a gap of 4.37 eV, one step of GW from it gives 6.19 and evGW₀ gives 6.44.", "One step keeps only the share Z of the correction, 0.79 at the top and 0.85 at the bottom, and iterating the levels restores part of the rest.", "Convergence: the first step is our DFT code's, extrapolated in its k-mesh and basis, with a remainder that is fitted to higher cutoffs in small cells. What the cycles add to it is VASP's, on 54 k-points with the screening cut off at 100 eV. The numerical error is about ±0.12 eV, its largest part from the first step's extrapolations."], "on_the_method": {"caveats": ["The numerical error is about ±0.12 eV, its largest part from the first step's extrapolations."], "uncertainty_of_the_calculation": {"band gap": "0.12 eV"}}}, "run_times": {"this_calculation": ["Our DFT code, G₀W₀@r²SCAN quasiparticle energies with their ground state, 6 runs (10 atoms): from 6 s (9 k-points, 299 bands, 100 eV screening cutoff) to 68 s (54 k-points, 299 bands, 100 eV screening cutoff) on 4 vCPUs, summing to 3.3 min.", "Our DFT code, r²SCAN single point with band energies (10 atoms, 98 k-points, bands at 24 k-points): 5 s on 4 vCPUs (AMD EPYC)."]}}